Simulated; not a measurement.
{"formula": "Y3Ir2Cu", "space_group": "Pnma", "property": "electric field gradients and quadrupole couplings", "method": {"name": "r²SCAN", "program": "dft", "known_error": "These runs use's own PAW data, which differ from the ground state's."}, "notes": ["The gradients are for atoms at rest. Vzz is the tensor's principal value of largest size. A coupling is the size of eQVzz/h, for the isotope's tabulated quadrupole moment Q (Stone, IAEA, INDC(NDS)-0833, 2021). A site's number counts its element's sites in the structure's order.", "Spin–orbit coupling is left out, which can move the gradients at and beside Ir. In our tests it moved some heavy elements' by next to nothing, and Bi's in Bi₂Se₃ by over half."], "caution": "Some of these results are doubtful; see the notes after them.", "values": {"sites": {"Y1": {"Vzz_1e21_V_per_m2": -2.57, "asymmetry": 0.8}, "Y2": {"Vzz_1e21_V_per_m2": -3.97, "asymmetry": 0.84}, "Y3": {"Vzz_1e21_V_per_m2": 5.77, "asymmetry": 0.39}, "Ir1": {"Vzz_1e21_V_per_m2": -7.39, "asymmetry": 1.0, "isotope": "191Ir", "quadrupole_coupling_size_MHz": 146, "highest_NQR_line_MHz": 84.0}, "Ir2": {"Vzz_1e21_V_per_m2": 12.8, "asymmetry": 0.33, "Vzz_axis": "at 85° to its shortest bond (to Cu)", "isotope": "191Ir", "quadrupole_coupling_size_MHz": 252, "highest_NQR_line_MHz": 128}, "Cu": {"Vzz_1e21_V_per_m2": 6.32, "asymmetry": 0.19, "isotope": "63Cu", "quadrupole_coupling_size_MHz": 33.6, "highest_NQR_line_MHz": 16.9}}}, "structure": {"cell": {"a": 11.281, "b": 4.13, "c": 11.096}, "sites": [["Y", "4c", 0.0496, 0.25, 0.1222], ["Y", "4c", 0.2046, 0.25, 0.8141], ["Y", "4c", 0.3811, 0.25, 0.0652], ["Ir", "4c", 0.3143, 0.25, 0.501], ["Ir", "4c", 0.483, 0.25, 0.811], ["Cu", "4c", 0.129, 0.25, 0.3745]], "relaxed_in": "r²SCAN", "starting_structure": "a calculated one from the Alexandria database"}, "ground_state": {"method": "r²SCAN", "program": "dft", "energy_above_hull_meV_per_atom": 25, "magnetic_order": "none"}, "notes_on_the_results": {"notes": ["By Löwdin's projections in the DFT code, Ir1's d orbitals hold 8.26 electrons, and dxy + dx²−y² − (dxz + dyz)/2 − dz² is +0.04, with z along the axis of Vzz; Ir2's d orbitals hold 8.27 electrons, and dxy + dx²−y² − (dxz + dyz)/2 − dz² is −0.04, with z along the axis of Vzz. These counts move charge from anions to cations, so they compare only between sites with like neighbours, and to about 0.03 electron. A positive imbalance makes Vzz more positive, but uneven p orbitals, which aren't counted, often outweigh it.", "The gradient at Ir1 and Ir2 is less sure than the known error says.", "At Y1, Y2, Y3 and Cu, a coarser mesh of k-points may change the gradient by up to a quarter, or by 0.04 × 10²¹ V/m² where it is small.", "Where the asymmetry is near 1, Vzz's sign and axis say little."]}, "run_times": {"this_property": ["r²SCAN single point with electric field gradients (24 atoms, 352 k-points): 1.8 min on 16 vCPUs (Intel Xeon).", "r²SCAN single point with electric field gradients on a coarser k-mesh as a check (24 atoms, 192 k-points): 4.5 min on 4 vCPUs (Intel Xeon).", "r²SCAN single point (24 atoms, 192 k-points): 90 s on 16 vCPUs (Intel Xeon).", "Together these used 71 vCPU-minutes."]}}